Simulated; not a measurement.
{"formula": "Ta6MnSn2", "space_group": "P-62m", "property": "Mössbauer parameters", "of": {"nucleus": "119Sn"}, "method": {"name": "r²SCAN", "program": "dft", "known_error": "In our tests its isomer shifts missed 27 measured ones by 0.12 mm/s on average, and its splittings were typically a quarter off, and too large for tin(II)."}, "notes": ["The parameters are for atoms at rest. Velocities are for the γ ray of 23.87 keV. The splitting has the sign of eQVzz, for the excited level's tabulated quadrupole moment Q of −132 mb (Stone, IAEA, INDC(NDS)-0833, 2021).", "The hyperfine field rests on the calculated magnetic order, leaves out its orbital and dipolar parts, and isn't given as a value. At Sb in Pd₂MnSb it was 15% too large (Phys. Rev. C 13, OSTI 7362589).", "The isomer shift is against CaSnO₃ or SnO₂, from the density at the nucleus by a straight line that is fitted to the measured shifts of 27 sites. How well it ranks similar crystals hasn't been tested.", "Spin–orbit coupling is left out, which can move the gradients at and beside Ta and Sn. In our tests it moved some heavy elements' by next to nothing, and Bi's in Bi₂Se₃ by over half.", "The gradients are those of the magnetic state, whose order, uneven filling of the orbitals or slight distortion can give a site a gradient or an asymmetry that the structure's symmetry forbids.", "The remaining notes are on the crystal's structure and ground state.", "r²SCAN puts grey tin, the reference for Sn, about 0.1 eV per atom too far below white tin, the metal (against the real difference in Mehl et al., arXiv:2010.07168). So a metal's formation energy can be about 0.1 eV too high for each Sn atom, as our fit to measured intermetallics also finds, with a wide scatter. That changes its energy above the hull only where elemental Sn is a competing phase.", "r²SCAN can give a metal moments that are too large, or that the real one lacks, and can choose the wrong order."], "structure": {"cell": {"a": 7.51, "c": 3.322}, "sites": [["Ta", "3f", 0.3849, 0, 0], ["Ta", "3g", 0.7522, 0, 0.5], ["Mn", "1a", 0, 0, 0], ["Sn", "2d", "1/3", "2/3", 0.5]], "relaxed_in": "r²SCAN", "starting_structure": "a calculated one from the Alexandria database"}, "values": {"sites": {"Sn": {"isomer_shift_mm_per_s": 1.51, "quadrupole_splitting_mm_per_s": -0.83, "Vzz_1e21_V_per_m2": 10.1, "asymmetry": 0, "Vzz_axis": "along c", "contact_hyperfine_field_T": null}}}, "ground_state": {"method": "r²SCAN", "program": "dft", "energy_above_hull_meV_per_atom": 119, "magnetic_order": "ferromagnetic"}, "notes_on_the_results": {"notes": ["At Sn the calculation gives a contact hyperfine field of −1.5 T, counted as positive along the crystal's net spin moment.", "By Löwdin's projections, Sn's valence shell holds 1.26 s and 3.11 p electrons, of which the p orbital along the axis of Vzz holds 0.94 electrons, and the two across it 1.08 each on average. These counts move charge from anions to cations, so they compare only between sites with like neighbours, and to about 0.03 electron. In our tests an imbalance of under 0.2 electron followed the gradient poorly. In a few test crystals an s electron was worth about +3.6 mm/s of shift, and a p electron −0.4."]}, "run_times": {"this_property": ["r²SCAN single point with electric field gradients, 2 runs (9 atoms, spin-polarised): 47 s (1,539 k-points) and 70 s (3,025 k-points) on 16 vCPUs (AMD EPYC).", "r²SCAN single point (9 atoms, 720 k-points, spin-polarised): 3.6 min on 4 vCPUs (Intel Xeon).", "Together these used 46 vCPU-minutes."]}}